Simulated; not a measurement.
{"formula": "BaZnGeSe4", "space_group": "Ama2", "property": "lattice thermal conductivity", "of": {"temperature_K": 300}, "method": {"name": "the phonons' Boltzmann equation with three-phonon, four-phonon and isotope scattering, and wave-like tunnelling between branches, on forces from r²SCAN+rVV10", "program": "The DFT code, phono3py 4.13 and FourPhonon 1.3, with our own scripts for the force constants", "known_error": "In our test of r²SCAN near 300 K on 44 crystals that are bonded in three dimensions, it lay typically 13% above single crystals' measured values and 50% above polycrystals', and one in ten was off by a factor of 2."}, "notes": ["The crystal is taken as perfectly ordered, and any mixing of its elements on one kind of site, as in a solid solution, would usually lower the conductivity, and greatly if their masses differ widely.", "The conductivity is a mean over directions, for the perfect lattice as it is at 0 K, whether or not that survives to this temperature.", "The force constants were fitted to the forces in 100 randomly displaced supercells, with Born charges found by perturbation theory with r²SCAN.", "The strongest bonds set the cubic forces' share, which says little of a loosely held atom.", "The carriers' medians are weighted by the heat that each mode carries, and that of the free path needn't be the product of the other two. These medians follow whichever modes still carry the heat, so more scattering can raise them.", "The carriers' speed along a direction is only its part that way, and the figures that name no direction are of the mean.", "Branches are counted from the lowest at each wavevector.", "The phonons' mesh has 550 wavevectors, and a listed mode's share of the heat is that of all its equivalent wavevectors together. The modes nearest Γ also stand for the longer waves that the mesh misses, so their shares, and those of the lowest frequencies, depend on the mesh.", "Tunnelling between branches is in the conductivity, and is left out of the shares of the heat and of the medians.", "An element's sites are numbered in the order in which the structure lists them.", "Wavevectors q are in the reciprocal axes of the conventional cell.", "The remaining notes are on the crystal's structure and ground state.", "The gap in r²SCAN+rVV10 is typically 20 to 30% too narrow, by our tests."], "values": {"conductivity_W_per_m_K": 1.9, "conductivity_by_axis_W_per_m_K": {"a": 1.4, "b": 1.7, "c": 2.8}, "isotopically_pure_conductivity_W_per_m_K": 2.0, "conductivity_in_100_nm_grains_W_per_m_K": 1.3, "conductivity_by_axis_within_one_100_nm_grain_W_per_m_K": {"a": 0.87, "b": 1.2, "c": 1.9}, "frequency_below_which_heat_is_carried_in_100_nm_grains_cm-1": {"50%": 38, "90%": 108}, "percent_of_heat_by_the_lowest_three_branches_in_100_nm_grains": 54, "lattice_thermal_diffusivity_mm2_per_s": 1.4, "isochoric_heat_capacity_MJ_per_m3_K": 1.38, "heat_carriers": {"median_free_path_nm": 36, "median_speed_km_per_s": 1.6, "median_lifetime_ps": 19, "percent_of_heat_capacity_that_carries_half_the_heat": 0.94}, "heat_carriers_along_the_best_direction": {"median_speed_km_per_s": 1.4, "median_lifetime_ps": 14, "percent_of_heat_capacity_that_carries_half_the_heat": 0.9}, "heat_carriers_along_the_worst_direction": {"median_speed_km_per_s": 1.3, "median_lifetime_ps": 24, "percent_of_heat_capacity_that_carries_half_the_heat": 0.29}, "frequency_below_which_heat_is_carried_cm-1": {"50%": 30, "90%": 85}, "percent_of_heat_by_frequency_cm-1": {"0 to 20": 30, "20 to 40": 37, "40 to 60": 15, "60 to 80": 8, "80 to 100": 3, "100 to 120": 3, "over 120": 5}, "percent_of_heat_by_branch": {"1": 22, "2": 24, "3": 20, "4": 7, "5": 5, "6": 2, "7 to 42": 20}, "modes_that_carry_the_most_heat": [{"branch": 3, "at": "q = (0, 0, 1/11)", "equivalent_wavevectors": 2, "frequency_cm-1": 19, "speed_km_per_s": 3.8, "lifetime_ps": 100, "percent_of_heat": 4.5}, {"branch": 2, "at": "q = (1/5, 0, 1/11)", "equivalent_wavevectors": 4, "frequency_cm-1": 16, "speed_km_per_s": 2.0, "lifetime_ps": 96, "percent_of_heat": 2.5}, {"branch": 3, "at": "q = (1/5, 0, 1/11)", "equivalent_wavevectors": 4, "frequency_cm-1": 24, "speed_km_per_s": 3.0, "lifetime_ps": 40, "percent_of_heat": 2.4}, {"branch": 2, "at": "q = (0, 1/5, 1/11)", "equivalent_wavevectors": 4, "frequency_cm-1": 15, "speed_km_per_s": 1.9, "lifetime_ps": 96, "percent_of_heat": 2.4}, {"branch": 3, "at": "q = (1/5, 0, 0)", "equivalent_wavevectors": 2, "frequency_cm-1": 19, "speed_km_per_s": 3.1, "lifetime_ps": 58, "percent_of_heat": 2.3}, {"branch": 2, "at": "q = (1/5, 1/5, 1/11)", "equivalent_wavevectors": 8, "frequency_cm-1": 19, "speed_km_per_s": 1.9, "lifetime_ps": 50, "percent_of_heat": 2.2}, {"branch": 3, "at": "q = (0, 1/5, 0)", "equivalent_wavevectors": 2, "frequency_cm-1": 19, "speed_km_per_s": 3.1, "lifetime_ps": 50, "percent_of_heat": 2.0}, {"branch": 3, "at": "q = (1/5, 1/5, 1/11)", "equivalent_wavevectors": 8, "frequency_cm-1": 31, "speed_km_per_s": 3.0, "lifetime_ps": 18, "percent_of_heat": 1.9}], "heat_capacity_weighted_anharmonic_linewidth_percent_of_frequency": 1.8, "cubic_forces_at_classical_thermal_displacements_percent_of_harmonic": 19, "four_phonon_percent_of_heat_carrying_phonons_scattering": 7, "tunnelling_percent_of_conductivity": 5}, "structure": {"cell": {"a": 11.321, "b": 11.262, "c": 6.266}, "sites": [["Ba", "4a", 0, 0, 0], ["Zn", "4b", 0.25, 0.2455, 0.4927], ["Ge", "4b", 0.25, 0.2602, 0.9944], ["Se", "4b", 0.25, 0.0908, 0.7664], ["Se", "4b", 0.25, 0.4178, 0.7475], ["Se", "8c", 0.0867, 0.2548, 0.2306]], "relaxed_in": "r²SCAN+rVV10", "starting_structure": "a calculated one from the Open Quantum Materials Database"}, "ground_state": {"method": "r²SCAN+rVV10", "program": "dft", "energy_above_hull_meV_per_atom": 0, "magnetic_order": "none"}, "notes_on_the_results": {"notes": ["The conductivity would be 7% higher without four-phonon scattering, and unchanged in the relaxation-time approximation.", "Our own correction for the longest sound waves, which phono3py's mesh samples poorly, gives 12% of the conductivity.", "The grains' walls are taken to scatter every phonon. The conductivity in grains includes 0.10 W/(m K) of tunnelling, which was calculated again with the walls' scattering added to the modes' widths. The values by axis within one grain include tunnelling.", "Tunnelling isn't calculated again for the mean values without four-phonon scattering and with one isotope of each element, but is held at 0.10 W/(m K).", "By the fitted force constants, the lowest optical mode at Γ is 31 cm⁻¹, with 69% of its kinetic energy on Ba and 30% on Se (16% on Se3); and the lowest mode of the waves that double the cell, at q = (1/2, 0, 0), is 22 cm⁻¹, moving the atoms mostly along c, with 48% of its kinetic energy on Se (23% on Se3 and 12% on Se1) and 34% on Ba. Under 40 cm⁻¹ the fit can be off by tens of cm⁻¹, and can hide a weak instability. A mode can be low because its atoms are heavy, so these shares needn't show which atom is held most loosely.", "A separate calculation of its harmonic spectrum, by frozen waves, found no imaginary mode at its own wavevectors."]}, "run_times": {"this_property": ["Drawing of randomly displaced supercells: 1 s on 4 vCPUs (AMD EPYC).", "r²SCAN+rVV10 single point, 104 runs: from 9 s (56 atoms, 6 k-points) to 37 s (70 atoms, 8 k-points) on 16 vCPUs (AMD EPYC), summing to 33 min.", "r²SCAN DFPT permittivity and Born charges with their ground state (14 atoms, 48 k-points, further k-points of its own for the field's response): 41 s on 16 vCPUs (AMD EPYC).", "phono3py and FourPhonon, phonon Boltzmann transport with three-phonon scattering and randomly sampled four-phonon processes, after a fit of force constants to given forces (14 atoms, 550 three-phonon q-points): 4.5 min on 16 vCPUs (AMD EPYC).", "Together these used 10 vCPU-hours."]}}